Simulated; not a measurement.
{"formula": "LiAu3Sn4", "space_group": "P6_3mc", "property": "optical response and colour of a metal", "method": {"name": "r²SCAN", "program": "dft", "known_error": "In our tests on 21 metals, its reflectance near 633 nm missed the measured one by 4 percentage points in the median, but by 19 to 28 in copper, TiN and AuAl₂, and in an earlier test by 38 in VN."}, "notes": ["The spectrum is that of independent particles, without local fields or spin–orbit coupling. The free electrons' damping isn't calculated, but taken as 0.1 eV. The transitions between bands are smeared by 0.1 eV, and their lifetimes, which would smooth peaks and dips, are left out.", "A reflectance is a flat surface's at normal incidence, and the colour is that of its mirror reflection in daylight. They and ε are means over polarisations. The film is free-standing and has that mean ε, and the sunlight is AM1.5G. The sphere is far smaller than the wavelength, and a value for a range is a mean over photon energy.", "r²SCAN puts the filled d bands of Au too high, so any transitions from them begin too low, in a true metal by some tenths of an eV.", "The lowest plasmon is taken as the first energy at which ε₁ rises through zero with an ε₂ under 2, or under 5 if that zero is sharp. The strongest peak of energy loss can lie far higher. Over 8 eV ε₁ often grazes zero, so the plasmon can be many eV wide, and another zero could have counted. Its energy hasn't been tested against measurement."], "values": {"unscreened_plasma_energy_of_free_electrons_eV": 4.61, "least_unscreened_plasma_energy_over_polarisations_eV": 3.48, "polarisation_of_plasmon_and_onset": "across c", "lowest_plasmon_eV": 12.66, "interband_onset_eV": null, "reflectance_percent": {"450 nm": 72, "550 nm": 74, "633 nm": 71, "650 nm": 70}, "permittivity_at_633_nm": {"ε1": -16, "ε2": 30}, "interband_ε2": {"0.5 eV": 74, "0.75 eV": 91, "1 eV": 50, "1.25 eV": 50, "1.5 eV": 42, "2 eV": 29, "3 eV": 9.0, "5 eV": 4.3}, "plasmonic_quality_−ε1/ε2_at_633_nm": 0.52, "colour_CIELAB": {"L*": 88, "a*": -2, "b*": 1, "C*": 3}, "sunlight_absorbed_by_an_opaque_piece_percent": 28, "daylight_through_a_10_nm_film_percent": 15, "width_of_hyperbolic_range_eV": 0.0, "absorption_of_a_small_sphere_in_water_um2_per_um3": {"400 to 700 nm": 12, "700 to 1350 nm": 3.1}, "mean_interband_ε2_from_800_to_2500_nm": 61}, "structure": {"cell": {"a": 4.521, "c": 20.718}, "sites": [["Li", "2b", "1/3", "2/3", 0], ["Au", "2a", 0, 0, 0.0485], ["Au", "2b", "1/3", "2/3", 0.7283], ["Au", "2b", "1/3", "2/3", 0.8681], ["Sn", "2a", 0, 0, 0.1833], ["Sn", "2a", 0, 0, 0.4176], ["Sn", "2b", "1/3", "2/3", 0.3061], ["Sn", "2b", "1/3", "2/3", 0.5873]], "relaxed_in": "r²SCAN", "starting_structure": "a measured one from the Crystallography Open Database"}, "ground_state": {"method": "r²SCAN", "program": "dft", "energy_above_hull_meV_per_atom": 0, "magnetic_order": "none"}, "notes_on_the_results": {"notes": ["The free electrons' plasma energy is 4.61 eV (5.1 across c and 3.5 along c). The plasmon is given for light polarised across c, where the crystal conducts best. With the transitions between bands, the lowest plasmon lies at 12.66 eV, where that polarisation's ε₁ rises through zero and ε₂, with the free electrons' part, is 1.0.", "Up to 8 eV, the mean ε₂ of the transitions between bands has a local peak of 91 at 0.7 eV. For light polarised across c, the ε₂ of the transitions between bands is already over 1 at 0.3 eV, the lowest energy that is looked at, so no onset is given. A clear window, in which it stays under 1 just above the plasmon, is looked for only where the plasmon lies under 5 eV.", "At 633 nm, depending on the polarisation, it reflects 73% across c and 66% along c, a contrast of 7 points.", "The absorption of a small sphere of it in water has no strong, clear peak between 0.5 and 5 eV, but rises to 121 μm² per μm³ by 5 eV. The sphere's plasmon needs ε₁ near −3.5 and a small ε₂.", "From 0.36 eV to 0.79 eV, ε₁ is negative for one polarisation and positive for another, and that is the widest of several such stretches. But to count as hyperbolic it has to be larger in size than ε₂ in both, and no such range is 0.05 eV wide. Within that stretch it comes nearest at 0.51 eV, where ε is −41 + 91i across c and 38 + 86i along c."]}, "run_times": {"this_property": ["r²SCAN single point with independent-particle optics (16 atoms, 300 k-points, 221 bands, k·p interpolation between the k-points): 3.8 min on 4 vCPUs (AMD EPYC)."]}}